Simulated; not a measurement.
{"formula": "Cs2TcCl4F2", "space_group": "C2/m", "property": "refractive index and optical absorption", "method": {"name": "r²SCAN+rVV10 by independent particles, moved to HSE06's gap, without excitons, local fields, phonons or spin–orbit coupling", "program": "dft", "known_error": "We have no test on magnets, and in our tests on 54 other crystals with direct gaps over 1.2 eV, it missed the refractive index measured below the gap by 3% on average."}, "notes": ["In a magnet one shift for all transitions is crude, and those within an ion's own shell, which colour many such crystals, are missing.", "The onsets share the error of HSE06's gap. In our one test on a magnet of a 4d or 5d metal HSE06's gap was about 2 eV wider than the measured one, and in 44 magnetic insulators of 3d metals it missed by 0.7 eV on average.", "The remaining notes are on the crystal's structure and ground state.", "Without a U, the gap in r²SCAN+rVV10 of a compound with moments on an open d shell can be several times too narrow.", "r²SCAN+rVV10 can choose the wrong magnetic order, or give one to a crystal that really has none."], "caution": "Some of these results are doubtful; see the notes after them.", "structure": {"cell": {"a": 11.749, "b": 6.954, "c": 5.814, "beta": 101.04}, "sites": [["Cs", "4i", 0.3282, 0, 0.6677], ["Tc", "2a", 0, 0, 0], ["Cl", "8j", 0.0898, 0.2409, 0.8094], ["F", "4i", 0.1337, 0, 0.2543]], "relaxed_in": "r²SCAN+rVV10", "starting_structure": "a calculated one from the Alexandria database"}, "values": {"refractive_index_at_long_wavelengths": 1.78, "electronic_permittivity": 3.17, "refractive_index_at_589_nm": 1.82, "refractive_index_at_589_nm_by_polarisation": {"at 50° from a": 1.7, "at 39° from c": 1.88, "at 5° from b": 1.88}, "birefringence_at_long_wavelengths": 0.157, "birefringence_at_589_nm": 0.186, "abbe_number": 25, "onset_of_direct_absorption_at_1_per_μm_eV": 3.41, "onset_above_band_gap_eV": 0.09, "onset_of_direct_absorption_at_10_per_μm_eV": 3.71, "direct_absorption_at_589_nm_per_μm": 0, "efficiency_of_an_ideal_solar_cell_0.5_μm_thick_by_direct_absorption_percent": 0.9}, "ground_state": {"method": "r²SCAN+rVV10", "program": "dft", "energy_above_hull_meV_per_atom": 46, "magnetic_order": "antiferromagnetic"}, "notes_on_the_results": {"notes": ["Every transition is moved up by 1.30 eV, which makes the least direct gap 3.32 eV, as in HSE06. That is also its band gap, to within 0.02 eV.", "The transition across r²SCAN+rVV10's least direct gap is forbidden or nearly so: its Kane energy 2|p|²/m is under 0.01 eV. The first transition at that point whose mean Kane energy is 1 eV or more lies 2.50 eV higher.", "Some polarisation reaches 1 per μm at 3.37 eV, but from 3.47 to 3.65 eV none does, and only at 4.26 eV do they all. The first polarisation lies at 15° from c and the last at 33° from a, 89° apart. In between, the strongest absorption falls back to 0.00 per μm, at 3.60 eV.", "Up to 10 eV, the mean ε₂, smoothed by 0.1 eV, has 9 peaks, of which the lowest in energy and the most prominent are 0.32 at 3.7 eV, 3.1 at 6.4 eV, 3.1 at 7.3 eV and 2.2 at 8.8 eV.", "A weaker band lies below the main absorption, and the onset at 1 per μm may be either's."]}, "run_times": {"this_property": ["HSE06 single point with band energies (18 atoms, 18 k-points, bands at 6 k-points, spin-polarised): 65 s on 16 vCPUs (Intel Xeon).", "r²SCAN+rVV10 single point with independent-particle optics (18 atoms, 96 k-points, 170 bands, k·p interpolation between the k-points, spin-polarised): 2.1 min on 16 vCPUs (Intel Xeon).", "r²SCAN+rVV10 single point with independent-particle optics (18 atoms, 96 k-points, 1 k-point for the optics, 42 empty bands, spin-polarised): 1.9 min on 16 vCPUs (Intel Xeon).", "Together these used 81 vCPU-minutes."]}}